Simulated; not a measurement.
{"series": "Capture at the levels of Li_In in bixbyite In₂O₃", "what_changes": "the charge", "about": "These values are gathered from the members' own records, and the series may have further members that aren't given here. A pair of members is compared in the methods that have both. The methods disagree on it if two put it in opposite orders, each by more than any stated margin, and it's otherwise too close to tell if one is within that margin. Signs are counted likewise. A percentage is null where the mean size is within the margin. Agreement between methods doesn't show that they're right.", "quantities": [{"quantity": "the level above the valence band, in eV", "methods_and_checks": ["DFT, in supercells of 120 to 224 sites, with the screened hybrid HSE06, r²SCAN with 1/ε∞ of exact exchange (DD-r²SCAN), the middle-range hybrid HISS and plain r²SCAN. Each has its own band edges and its own curves, along the line between the two charges' minima. A small v is a vacancy. HSE06's levels passed their lab check, missing 55 measured ones, mostly in Si, Ge and GaN, by 0.13 eV on average (10% of the gap), while HISS's and r²SCAN's failed it. HSE06's differences within a host missed by 0.14 eV, nearly their own mean size, its only three in oxides were about 0.4 eV too shallow, and no gate oxide or silicon nitride was checked."], "members": [{"member": "(+1/0)", "note": "It lies on site 2 of In's 2 kinds (6 O at a mean 2.19 Å in the crystal). Its own record has further notes. The search for starts, in HSE06 or r²SCAN, met a state well under its own lowest Li_In(+1), at this charge or another, in which the host had rearranged further or another defect had formed. That state wasn't taken as a start.", "HSE06": 0.59, "DD-r²SCAN": 1.16, "HISS": 1.13}, {"member": "(-1/-2)", "note": "It lies on site 2 of In's 2 kinds (6 O at a mean 2.19 Å in the crystal). -1 is never the stable charge. Its own record has further notes.", "HSE06": 1.38, "DD-r²SCAN": 1.95, "HISS": 1.9, "r²SCAN": 0.77}], "agreement": {"margin": 0.03, "all methods": {"on_each_member's_sign": {"disagree": 0}, "on_each_pair's_order": {"disagree": 0}}, "DD-r²SCAN against HSE06": {"on_each_member's_sign": {"disagree": 0}, "on_each_pair's_order": {"disagree": 0}, "mean_difference": 0.57, "mean_absolute_difference_as_percent_of_the_mean_size": 57.9, "mean_absolute_difference_in_changes_between_members_as_percent_of_their_mean_size": 0.0}, "HISS against HSE06": {"on_each_member's_sign": {"disagree": 0}, "on_each_pair's_order": {"disagree": 0}, "mean_difference": 0.53, "mean_absolute_difference_as_percent_of_the_mean_size": 53.8, "mean_absolute_difference_in_changes_between_members_as_percent_of_their_mean_size": 2.5}}}, {"quantity": "the mean of the two charges' relaxation energies, in eV", "methods_and_checks": ["DFT, in supercells of 120 to 224 sites, with the screened hybrid HSE06, r²SCAN with 1/ε∞ of exact exchange (DD-r²SCAN), the middle-range hybrid HISS and plain r²SCAN. Each has its own band edges and its own curves, along the line between the two charges' minima. A small v is a vacancy. These missed their lab check: 20 in HSE06, mostly in GaN, were too large by 0.17 eV on average (53% of their mean), as an offset and not a factor, though changes within a host were good to 28%."], "members": [{"member": "(+1/0)", "note": "It lies on site 2 of In's 2 kinds (6 O at a mean 2.19 Å in the crystal). Its own record has further notes.", "HSE06": 0.85, "DD-r²SCAN": 1.02, "HISS": 1.11}, {"member": "(-1/-2)", "note": "It lies on site 2 of In's 2 kinds (6 O at a mean 2.19 Å in the crystal). -1 is never the stable charge. Its own record has further notes. r²SCAN's rests on an extended curve.", "HSE06": 1.03, "DD-r²SCAN": 1.19, "HISS": 1.3, "r²SCAN": 0.65}], "agreement": {"margin": 0.03, "all methods": {"on_each_member's_sign": {"disagree": 0}, "on_each_pair's_order": {"disagree": 0}}, "DD-r²SCAN against HSE06": {"on_each_member's_sign": {"disagree": 0}, "on_each_pair's_order": {"disagree": 0}, "mean_difference": 0.165, "mean_absolute_difference_as_percent_of_the_mean_size": 17.6, "mean_absolute_difference_in_changes_between_members_as_percent_of_their_mean_size": 5.6}, "HISS against HSE06": {"on_each_member's_sign": {"disagree": 0}, "on_each_pair's_order": {"disagree": 0}, "mean_difference": 0.265, "mean_absolute_difference_as_percent_of_the_mean_size": 28.2, "mean_absolute_difference_in_changes_between_members_as_percent_of_their_mean_size": 5.6}}}, {"quantity": "the classical barrier to capturing an electron, in eV, where the level is in the gap and the curves give one under 2.5", "methods_and_checks": ["DFT, in supercells of 120 to 224 sites, with the screened hybrid HSE06, r²SCAN with 1/ε∞ of exact exchange (DD-r²SCAN), the middle-range hybrid HISS and plain r²SCAN. Each has its own band edges and its own curves, along the line between the two charges' minima. A small v is a vacancy. These missed their lab check: half of 16 in HSE06 were 0.12 to 2.3 eV where the measured activation energy is under 0.09, so a high one doesn't show that the real capture is slow."], "members": [{"member": "(+1/0)", "note": "It lies on site 2 of In's 2 kinds (6 O at a mean 2.19 Å in the crystal). Its own record has further notes."}, {"member": "(-1/-2)", "note": "It lies on site 2 of In's 2 kinds (6 O at a mean 2.19 Å in the crystal). -1 is never the stable charge. Its own record has further notes.", "HSE06": 0.0, "DD-r²SCAN": 0.02, "HISS": 0.02, "r²SCAN": 0.0}]}, {"quantity": "the classical barrier to capturing a hole, in eV, where the level is in the gap and the curves give one under 2.5", "methods_and_checks": ["DFT, in supercells of 120 to 224 sites, with the screened hybrid HSE06, r²SCAN with 1/ε∞ of exact exchange (DD-r²SCAN), the middle-range hybrid HISS and plain r²SCAN. Each has its own band edges and its own curves, along the line between the two charges' minima. A small v is a vacancy. These missed their lab check: half of 16 in HSE06 were 0.12 to 2.3 eV where the measured activation energy is under 0.09, so a high one doesn't show that the real capture is slow."], "members": [{"member": "(+1/0)", "note": "It lies on site 2 of In's 2 kinds (6 O at a mean 2.19 Å in the crystal). Its own record has further notes. HSE06's, DD-r²SCAN's and HISS's rest on an extended curve.", "HSE06": 0.04, "DD-r²SCAN": 0.0, "HISS": 0.01}, {"member": "(-1/-2)", "note": "It lies on site 2 of In's 2 kinds (6 O at a mean 2.19 Å in the crystal). -1 is never the stable charge. Its own record has further notes. HSE06's, DD-r²SCAN's, HISS's and r²SCAN's rest on an extended curve.", "HSE06": 0.05, "r²SCAN": 0.08}]}]}